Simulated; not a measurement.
{"formula": "ScNbO4", "space_group": "C2/c", "property": "dielectric response", "method": {"name": "r²SCAN perturbation theory, at 0 K", "program": "dft"}, "notes": ["The indices and the reflectance, at normal incidence, hold well below the gap and above the vibrations, and the polarisability is by Clausius and Mossotti's relation. A single permittivity is a mean over directions, and the single index and the reflectance follow from the mean electronic permittivity. The principal indices are listed lowest first, and the birefringence is their spread.", "Tensors have x along a and y in the plane of a and b, and a Born tensor is that of the atom at its site's listed position, with a row for each direction of the field. An element's sites are numbered in the structure's order.", "The listed frequencies are harmonic, at Γ and transverse, with each degenerate set given once. Stability away from Γ wasn't calculated.", "The remaining notes are on the crystal's structure and ground state.", "In a wide-gap oxide of Ti, V, Nb, Ta, Mo or W, the gap in r²SCAN is typically 0 to 15% below the measured edge of absorption, by our tests."], "caution": "Some of these results are doubtful; see the notes after them.", "structure": {"cell": {"a": 6.861, "b": 10.555, "c": 4.954, "beta": 132.81}, "sites": [["Sc", "4e", 0, 0.1283, 0.25], ["Nb", "4e", 0, 0.6125, 0.25], ["O", "8f", 0.1824, 0.2865, 0.6753], ["O", "8f", 0.2463, 0.0332, 0.7766]], "relaxed_in": "r²SCAN", "starting_structure": "a calculated one from the Open Quantum Materials Database"}, "values": {"static_permittivity": 28.5, "electronic_permittivity": 5.16, "ionic_permittivity": 23.4, "refractive_index": 2.27, "principal_refractive_indices": [2.188, 2.268, 2.354], "birefringence": 0.165, "reflectance_below_the_gap": 0.151, "electronic_polarisability_Å3_per_formula_unit": 9.12, "static_permittivity_tensor": [[35.0, 0, -5.7], [0, 17.0, 0], [-5.7, 0, 33.5]], "electronic_permittivity_tensor": [[5.39, 0, -0.19], [0, 4.79, 0], [-0.19, 0, 5.29]], "born_charges_e": [{"site": "Sc", "mean": 4.35, "tensor": [[4.69, 0, -0.12], [0, 3.8, 0], [0.34, 0, 4.56]]}, {"site": "Nb", "mean": 5.89, "tensor": [[6.25, 0, -0.41], [0, 5.42, 0], [-0.95, 0, 6.01]]}, {"site": "O1", "mean": -2.57, "tensor": [[-3.66, 0.9, 0.26], [0.89, -2.43, -0.4], [0.3, -0.26, -1.62]]}, {"site": "O2", "mean": -2.55, "tensor": [[-1.81, 0.17, 0.01], [0.04, -2.18, -0.6], [0, -0.61, -3.66]]}], "infrared_active_frequencies_cm-1": [122, 143, 155, 247, 255, 261, 277, 348, 386, 438, 564, 564, 627, 639, 790], "permittivity_that_each_adds": [4.68, 0.0, 6.88, 1.21, 0.93, 1.85, 1.5, 2.0, 1.0, 0.94, 0.04, 1.12, 0.35, 0.84, 0.02], "other_optical_frequencies_cm-1": [127, 157, 177, 198, 251, 260, 267, 311, 341, 378, 416, 424, 447, 497, 686, 703, 719, 808], "highest_polar_longitudinal_frequency_cm-1": 851}, "ground_state": {"method": "r²SCAN", "program": "dft", "energy_above_hull_meV_per_atom": 29, "magnetic_order": "none"}, "notes_on_the_results": {"notes": ["The k-mesh may be coarse for the vibrations. It wasn't refined further, since a small error in their forces would change the static permittivity by under 4%.", "Of the 23.4 that the ions add to the mean permittivity, 6.88 comes from the vibration at 155 cm⁻¹ (kinetic energy 85% O and 10% Nb), 4.68 from that at 122 cm⁻¹ (87% O and 13% Nb) and 2.00 from that at 348 cm⁻¹ (84% O and 15% Sc). The polar vibrations' mean frequency, weighted by what each adds and taken over inverse squares, is 180 cm⁻¹.", "The lowest optical vibration's kinetic energy is 87% O and 13% Nb, and the highest one's 96% O.", "The structure's symmetry forbids piezoelectricity.", "The remaining notes are on the crystal's structure and ground state.", "The crystal lies 29 meV per atom above another structure of this formula, one from the Materials Project in space group P2/c."], "on_the_method": {"known_error": "In our tests against measurements, in r²SCAN, electronic permittivities over 5, in transition metals' compounds, were typically 16% too high (12 crystals), and static ones from 20 to 40 were 16% off (20, mostly measured at room temperature)."}}, "run_times": {"this_property": ["r²SCAN DFPT Γ-point phonons, permittivity and Born charges with their ground state (12 atoms, 75 k-points, further k-points of its own for the field's response): 16 s on 16 vCPUs (AMD EPYC)."]}}